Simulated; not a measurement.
{"formula": "CH5O3P", "space_group": "P2_1/c", "property": "electric field gradients and quadrupole couplings", "method": {"name": "r²SCAN+rVV10", "program": "dft", "known_error": "In our tests on 74 crystals, 83 quadrupole couplings of various elements lay typically 10% from the measured ones, and within 25% four times in five, though small ones can be far off."}, "notes": ["The gradients are for atoms at rest. Vzz is the tensor's principal value of largest size. A coupling is the size of eQVzz/h, for the isotope's tabulated quadrupole moment Q (Stone, IAEA, INDC(NDS)-0833, 2021). A site's number counts its element's sites in the structure's order.", "Our tests had no ²H. Where water or a CH₃, NH₃ or NH₄ group turns, a measured coupling is an average, and can be far smaller.", "The remaining notes are on the crystal's structure and ground state.", "In a crystal of molecules, the gap in r²SCAN+rVV10 was typically 35 to 45% narrower than by G₀W₀ in our tests."], "caution": "The crystal's structure or ground state is in some doubt; see the notes after the results.", "values": {"sites": {"C1": {"Vzz_1e21_V_per_m2": 0.5, "asymmetry": 0.35}, "C2": {"Vzz_1e21_V_per_m2": 0.44, "asymmetry": 0.38}, "H1": {"Vzz_1e21_V_per_m2": 2.46, "asymmetry": 0.13, "isotope": "2H", "quadrupole_coupling_size_MHz": 0.17, "highest_NQR_line_MHz": 0.133}, "H2": {"Vzz_1e21_V_per_m2": 2.31, "asymmetry": 0.15, "isotope": "2H", "quadrupole_coupling_size_MHz": 0.16, "highest_NQR_line_MHz": 0.126}, "H3": {"Vzz_1e21_V_per_m2": 2.79, "asymmetry": 0.01, "isotope": "2H", "quadrupole_coupling_size_MHz": 0.192, "highest_NQR_line_MHz": 0.145}, "H4": {"Vzz_1e21_V_per_m2": 2.8, "asymmetry": 0.02, "isotope": "2H", "quadrupole_coupling_size_MHz": 0.193, "highest_NQR_line_MHz": 0.146}, "H5": {"Vzz_1e21_V_per_m2": 2.84, "asymmetry": 0.02, "isotope": "2H", "quadrupole_coupling_size_MHz": 0.196, "highest_NQR_line_MHz": 0.148}, "H6": {"Vzz_1e21_V_per_m2": 2.82, "asymmetry": 0.01, "isotope": "2H", "quadrupole_coupling_size_MHz": 0.195, "highest_NQR_line_MHz": 0.146}, "H7": {"Vzz_1e21_V_per_m2": 2.78, "asymmetry": 0.01, "isotope": "2H", "quadrupole_coupling_size_MHz": 0.192, "highest_NQR_line_MHz": 0.144}, "H8": {"Vzz_1e21_V_per_m2": 2.81, "asymmetry": 0.01, "isotope": "2H", "quadrupole_coupling_size_MHz": 0.194, "highest_NQR_line_MHz": 0.146}, "H9": {"Vzz_1e21_V_per_m2": 2.31, "asymmetry": 0.15, "isotope": "2H", "quadrupole_coupling_size_MHz": 0.16, "highest_NQR_line_MHz": 0.126}, "H10": {"Vzz_1e21_V_per_m2": 2.47, "asymmetry": 0.13, "isotope": "2H", "quadrupole_coupling_size_MHz": 0.171, "highest_NQR_line_MHz": 0.134}, "P1": {"Vzz_1e21_V_per_m2": -4.69, "asymmetry": 0.67}, "P2": {"Vzz_1e21_V_per_m2": -4.63, "asymmetry": 0.67}, "O1": {"Vzz_1e21_V_per_m2": 8.23, "asymmetry": 0.48, "Vzz_axis": "towards a neighbouring P", "isotope": "17O", "quadrupole_coupling_size_MHz": 5.09, "highest_NQR_line_MHz": 1.47}, "O2": {"Vzz_1e21_V_per_m2": 11.3, "asymmetry": 0.78, "Vzz_axis": "at 33° to the line to its nearest atom, an H", "isotope": "17O", "quadrupole_coupling_size_MHz": 6.99, "highest_NQR_line_MHz": 1.92}, "O3": {"Vzz_1e21_V_per_m2": 11.3, "asymmetry": 0.71, "Vzz_axis": "at 34° to the line to its nearest atom, an H", "isotope": "17O", "quadrupole_coupling_size_MHz": 7.02, "highest_NQR_line_MHz": 1.95}, "O4": {"Vzz_1e21_V_per_m2": 11.2, "asymmetry": 0.73, "Vzz_axis": "at 35° to the line to its nearest atom, an H", "isotope": "17O", "quadrupole_coupling_size_MHz": 6.95, "highest_NQR_line_MHz": 1.92}, "O5": {"Vzz_1e21_V_per_m2": 11.2, "asymmetry": 0.79, "Vzz_axis": "at 34° to the line to its nearest atom, an H", "isotope": "17O", "quadrupole_coupling_size_MHz": 6.94, "highest_NQR_line_MHz": 1.9}, "O6": {"Vzz_1e21_V_per_m2": 8.33, "asymmetry": 0.46, "Vzz_axis": "towards a neighbouring P", "isotope": "17O", "quadrupole_coupling_size_MHz": 5.16, "highest_NQR_line_MHz": 1.49}}}, "structure": {"cell": {"a": 14.273, "b": 5.398, "c": 10.219, "beta": 110.05}, "sites": [["C", "4e", 0.2018, 0.1928, 0.4923], ["C", "4e", 0.2951, 0.7106, 0.2976], ["H", "4e", 0.0549, 0.508, 0.1844], ["H", "4e", 0.0606, 0.6795, 0.5064], ["H", "4e", 0.1947, 0.0003, 0.4585], ["H", "4e", 0.2068, 0.1998, 0.6011], ["H", "4e", 0.2682, 0.2758, 0.481], ["H", "4e", 0.2289, 0.6996, 0.7261], ["H", "4e", 0.2914, 0.7067, 0.4024], ["H", "4e", 0.3001, 0.5208, 0.2646], ["H", "4e", 0.4415, 0.1863, 0.45], ["H", "4e", 0.4451, 0.0177, 0.1327], ["P", "4e", 0.0935, 0.1406, 0.8951], ["P", "4e", 0.4046, 0.628, 0.8045], ["O", "4e", 0.0002, 0.7604, 0.5973], ["O", "4e", 0.0966, 0.1286, 0.7442], ["O", "4e", 0.105, 0.6309, 0.4515], ["O", "4e", 0.3968, 0.1443, 0.3516], ["O", "4e", 0.4005, 0.6141, 0.6501], ["O", "4e", 0.5029, 0.2551, 0.6]], "relaxed_in": "r²SCAN+rVV10", "starting_structure": "a calculated one from the Materials Project"}, "ground_state": {"method": "r²SCAN+rVV10", "program": "dft", "energy_above_hull_meV_per_atom": 0, "magnetic_order": "none"}, "notes_on_the_results": {"notes": ["By Löwdin's projections, O2's p orbital along the axis of Vzz holds 1.47 electrons, and the two across it 1.80 each on average; O3's p orbital along the axis of Vzz holds 1.47 electrons, and the two across it 1.81 each on average; O4's p orbital along the axis of Vzz holds 1.47 electrons, and the two across it 1.81 each on average. These counts move charge from anions to cations, so they compare only between sites with like neighbours, and to about 0.03 electron. In our tests such counts followed large changes of a gradient, but not always those of about 10%.", "The remaining notes are on the crystal's structure and ground state.", "The crystal's relaxation moved far from the starting structure."]}, "run_times": {"this_property": ["r²SCAN+rVV10 single point with electric field gradients (80 atoms, 60 k-points): 44 s on 16 vCPUs (Intel Xeon).", "r²SCAN+rVV10 single point (80 atoms, 60 k-points): 64 s on 16 vCPUs (Intel Xeon).", "Together these used 29 vCPU-minutes."]}}